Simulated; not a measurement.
{"formula": "CuBSe2", "space_group": "I-42d", "property": "core-level binding energy in X-ray photoemission", "of": {"line": "Cu 2p3/2"}, "method": {"name": "HSE06 without the valence electrons' spin–orbit coupling, with a core electron taken out of one atom in a supercell of 64 atoms, and the valence electrons relaxed (ΔSCF)", "program": "dft", "known_error": "In our tests without moments, this calculation in HSE06 put 15 measured lines of elements past Ti too low by 0.4 to 2.8 eV, so only differences between one element's crystals should be set against measurements."}, "notes": ["The hole leaves the supercell charged. The DFT code adds 0.23 eV for its periodic images, with the electrons' permittivity of 8.7 to 8.9 that it gives in r²SCAN.", "Counted from the valence band's top, an energy tells as much of that top as of the atom's charge, and a spectrum that is counted from the Fermi level would lie higher.", "The energies are the calculation's own, with no measured line to set their scale. In the supercell, the DFT code's search for a lower state of the electrons was off. Satellites, vibrations and surfaces are left out.", "The remaining notes are on the crystal's structure and ground state.", "r²SCAN puts Cu's and Ag's filled d levels too high, so such a compound's gap is typically 0.6 to 1.1 eV too narrow, and can close."], "values": {"binding_energy_from_the_valence_band_top_eV": 930.02, "counted_from": "the valence band's top"}, "structure": {"cell": {"a": 5.287, "c": 9.67}, "sites": [["Cu", "4a", 0, 0, 0], ["B", "4b", 0, 0, 0.5], ["Se", "8d", 0.2963, 0.25, 0.125]], "relaxed_in": "r²SCAN", "starting_structure": "a calculated one from the Materials Project"}, "ground_state": {"method": "r²SCAN", "program": "dft", "energy_above_hull_meV_per_atom": 42, "magnetic_order": "none"}, "notes_on_the_results": {"notes": ["The same calculation in plain r²SCAN gives 935.87 eV. Part of that difference is the core's own, and alike in all of the element's crystals."]}, "run_times": {"this_property": ["HSE06 single point (8 atoms, 4×4×4 k-mesh): 13 s on 16 vCPUs (AMD EPYC).", "r²SCAN DFPT permittivity and Born charges with their ground state (8 atoms, 128 k-points, 128-point k-mesh for the density and further k-points of its own for the field's response): 36 s on 4 vCPUs (AMD EPYC).", "pydefect, image-charge correction: 2 s on 4 vCPUs (AMD EPYC).", "HSE06 ΔSCF core-level binding energy from a ground state and a spin-polarised core-hole run (64 atoms, 2×2×2 k-mesh): 41 min on 32 vCPUs (AMD EPYC).", "r²SCAN single point (8 atoms, 4×4×4 k-mesh): 8 s on 4 vCPUs (AMD EPYC).", "r²SCAN ΔSCF core-level binding energy from a ground state and a spin-polarised core-hole run (64 atoms, 2×2×2 k-mesh): 1.7 min on 16 vCPUs (AMD EPYC).", "Together these used 22 vCPU-hours."]}}